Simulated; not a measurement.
{"formula": "CsPt(HF2)F4", "space_group": "C2", "property": "refractive index and optical absorption", "method": {"name": "r²SCAN by independent particles, moved to HSE06's gap, without excitons, local fields, phonons or spin–orbit coupling", "program": "dft", "known_error": "In our tests on 54 crystals with direct gaps over 1.2 eV, it missed the refractive index measured below the gap by 3% on average, while Abbe numbers were about a quarter too high, and absorption near the edge was often only half the measured."}, "notes": ["If p, d or f levels of Pt form a band edge, spin–orbit coupling mixes them, which can brighten a weak or forbidden transition, though not one that parity forbids, and can shrink the spread between polarisations.", "If this gap lies between the filled and the empty d levels of Pt, excitations within that shell can absorb light far below it.", "The onsets share the error of HSE06's gap. We have no test on such crystals, and in our tests on nine compounds of Pd, Pt or Ir without moments, none an oxide, fluoride or chloride, HSE06 missed the measured gap by 0.3 eV on average, either way.", "Coordinates of k are in the reciprocal axes of the conventional cell.", "The remaining notes are on the crystal's structure and ground state.", "In our tests on compounds of Rh, Ir, Pd, Pt or Au with oxygen or a halogen, the gap in r²SCAN was typically 30 to 50% narrower than HSE06's, which may itself be too wide.", "With spin–orbit coupling a gap in r²SCAN is usually too narrow, so it needn't be nearer the real one than the gap without."], "caution": "Some of these results are doubtful; see the notes after them.", "structure": {"cell": {"a": 8.023, "b": 8.537, "c": 4.82, "beta": 115.46}, "sites": [["Cs", "2a", 0, 0, 0], ["Pt", "2a", 0, 0.4846, 0], ["H", "2b", 0, 0.6408, 0.5], ["F", "4c", 0.0725, 0.6479, 0.7633], ["F", "4c", 0.0776, 0.3288, 0.802], ["F", "4c", 0.2472, 0.4866, 0.3309]], "relaxed_in": "r²SCAN", "starting_structure": "a calculated one from the Alexandria database"}, "values": {"refractive_index_at_long_wavelengths": 1.55, "electronic_permittivity": 2.41, "refractive_index_at_589_nm": 1.57, "refractive_index_at_589_nm_by_polarisation": {"along b": 1.54, "at 15° from a": 1.56, "at 40° from c": 1.6}, "birefringence_at_long_wavelengths": 0.055, "birefringence_at_589_nm": 0.058, "abbe_number": 50, "onset_of_direct_absorption_at_1_per_μm_eV": 4.6, "onset_above_band_gap_eV": 0.1, "onset_of_direct_absorption_at_10_per_μm_eV": 6.87, "direct_absorption_at_589_nm_per_μm": 0, "efficiency_of_an_ideal_solar_cell_0.5_μm_thick_by_direct_absorption_percent": 0.0}, "ground_state": {"method": "r²SCAN", "program": "dft", "energy_above_hull_meV_per_atom": 32, "magnetic_order": "none"}, "notes_on_the_results": {"notes": ["Every transition is moved up by 1.69 eV, which makes the least direct gap 4.55 eV, as in HSE06. The band gap in HSE06 is 4.50 eV, and without phonons nothing is absorbed between the two.", "The transition across r²SCAN's least direct gap, at the zone-boundary point k = (0.5, 0.5, −0.5), is forbidden or nearly so: its Kane energy 2|p|²/m is under 0.01 eV. No transition at that point up to 3.0 eV higher has a mean Kane energy of 1 eV.", "Some polarisation reaches 1 per μm at 4.56 eV, and at 4.67 eV all of them do, a spread of 0.11 eV. The first polarisation lies perpendicular to the ab plane and the last at 14° from a, 78° apart.", "Up to 12 eV, the mean ε₂, smoothed by 0.1 eV, has peaks of 0.23 at 4.8 eV, 0.72 at 7.0 eV, 4.8 at 8.2 eV and 4.9 at 9.0 eV.", "Spin–orbit coupling, which is left out, narrows the least direct gap by 0.16 eV, and may move the onsets by as much.", "The remaining notes are on the crystal's structure and ground state.", "The crystal's relaxation began in space group P1 with 9 atoms in the primitive cell, and ended within 0.03 Å of the higher symmetry of space group C2."]}, "run_times": {"this_property": ["HSE06 single point with band energies (9 atoms, 75 k-points, bands at 9 k-points): 25 s on 16 vCPUs (Intel Xeon).", "r²SCAN single point with independent-particle optics (9 atoms, 120 k-points, 71 bands, k·p interpolation between the k-points): 97 s on 4 vCPUs (Intel Xeon).", "r²SCAN single point with independent-particle optics (9 atoms, 120 k-points, 1 k-point for the optics, 21 empty bands): 45 s on 4 vCPUs (Intel Xeon).", "Together these used 16 vCPU-minutes."]}}